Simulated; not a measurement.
{"formula": "Ti2TaZn", "space_group": "P4/mmm", "property": "orbital make-up of the electronic states", "method": {"name": "r²SCAN, with Löwdin's projections of the states", "program": "our DFT code", "known_error": "In our tests on 61 crystals, our DFT code and VASP agreed within 0.05 eV on a centre and 1 point on a share nine times in ten, but another choice of orbitals often changes a share by 10 to 60% of itself, and typically moves a centre by 0.1 eV, or by 0.3 for an early metal's d and 0.7 for a metal's p."}, "notes": ["Our DFT code projects the states on free atoms' orbitals, made orthogonal by Löwdin's method, and our own script averages over energy, so counts and shares are approximate.", "A shell's centre is the mean energy of the middle 80% of its filled states, over all its element's atoms, and its marks are the means around their 10% and 90% points. Its count includes its share of the bonds, so a formally empty shell has one too.", "In our tests against measurement (in arXiv:1505.05245 and arXiv:2007.11150), r²SCAN put the d states of Zn and Cd 1.6 to 3.2 eV too high.", "Energies are from the Fermi level, and states are counted down to −17 eV. A shell may have gaps between its marks, so its centre is a mean and needn't be a level. Weight in a distant band can pull a mark far out, and the centre too.", "Densities of states are of both spins, and are converged to about 5%, except beside narrow peaks and in dips. Those at the Fermi level are averaged over about 0.1 eV, so beside a steep edge they take in its tail.", "The rest of the states lies in shells that aren't named, such as most elements' outer s, or in no orbital, as between the atoms. Most metals' empty p shells aren't projected on, so their neighbours' counts and shares take in part of that weight.", "These states are calculated without spin–orbit coupling, which would split Ta 5d.", "The remaining notes are on the crystal's structure and ground state.", "r²SCAN can give a metal moments that are too large, or that the real one lacks, and can choose the wrong order."], "caution": "The crystal's structure or ground state is in some doubt; see the notes after the results.", "values": {"filled_shells": {"Ti 3d": {"electrons_per_atom": 3.0, "centre_eV": -1.36, "lower_mark_eV": -3.4, "upper_mark_eV": -0.3}, "Ta 5d": {"electrons_per_atom": 4.1, "centre_eV": -1.77, "lower_mark_eV": -3.3, "upper_mark_eV": -0.4}, "Zn 3d": {"electrons_per_atom": 9.9, "centre_eV": -7.27, "lower_mark_eV": -7.6, "upper_mark_eV": -7.0}}, "states_at_the_fermi_level_per_eV_per_atom": 1.06, "mean_states_per_eV_per_atom_in_ranges_from_the_fermi_level": {"−1.5 to 0 eV": 1.07, "−0.3 to 0 eV": 1.09, "0 to 0.3 eV": 0.83, "0 to 1.5 eV": 0.81}, "shares_at_the_fermi_level_percent": {"Ti 3d": 55, "Ta 5d": 25, "the rest": 21}, "states_at_the_fermi_level_per_eV_per_atom_of_its_element": {"Ti 3d": 1.16, "Ta 5d": 1.04, "Zn 3d": 0.015}}, "structure": {"cell": {"a": 2.786, "c": 8.583}, "sites": [["Ti", "2g", 0, 0, 0.2673], ["Ta", "1c", 0.5, 0.5, 0], ["Zn", "1d", 0.5, 0.5, 0.5]], "relaxed_in": "r²SCAN", "starting_structure": "a calculated one from the Alexandria database"}, "ground_state": {"method": "r²SCAN", "program": "our DFT code", "energy_above_hull_meV_per_atom": 58, "magnetic_order": "ferromagnetic", "kind_of_order_is_decided_in_this_method": false}, "notes_on_the_results": {"notes": ["Within 1.5 eV of the Fermi level the density of states, per eV and atom and averaged over about 0.1 eV, is highest (1.24) at −0.60 eV. Within 1.5 eV of the Fermi level it is lowest (0.65) at +0.55 eV.", "The remaining notes are on the crystal's structure and ground state.", "The crystal's relaxation began in space group C2/m with 4 atoms in the primitive cell, and ended within 0.03 Å of the higher symmetry of space group P4/mmm.", "The magnetic order is undecided, since the lowest states are too close to rank with confidence."]}, "run_times": {"this_property": ["Our DFT code, r²SCAN single point with density of states (4 atoms, 676 k-points, 4,232-point k-mesh for the density of states, spin-polarised): 28 s on 16 vCPUs (Intel Xeon)."]}}